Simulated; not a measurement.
{"formula": "Mg2FeH6", "space_group": "Fm-3m", "property": "electronic permittivity and Born charges", "method": {"name": "HSE06 perturbation theory, with the ions held, on the structure from r²SCAN", "program": "dft", "known_error": "In our tests of HSE06 on 19 crystals without moments, the electronic permittivity was typically 2% from the measured one, and at worst 35% too low."}, "notes": ["The indices and the reflectance, at normal incidence, hold well below the gap and above the vibrations, and the polarisability is by Clausius and Mossotti's relation.", "Tensors have x along a and y in the plane of a and b, and a Born tensor is that of the atom at its site's listed position, with a row for each direction of the field.", "The structure's stability wasn't tested in HSE06.", "The remaining notes are on the crystal's structure and ground state.", "The gap in r²SCAN is typically 20 to 30% too narrow, by our tests."], "structure": {"cell": {"a": 6.359}, "sites": [["Mg", "8c", 0.25, 0.25, 0.25], ["Fe", "4a", 0, 0, 0], ["H", "24e", 0.243, 0, 0]], "relaxed_in": "r²SCAN", "starting_structure": "a measured one, of the deuterated compound, from the Crystallography Open Database"}, "values": {"electronic_permittivity": 4.56, "refractive_index": 2.14, "principal_refractive_indices": [2.136, 2.136, 2.136], "birefringence": 0.0, "reflectance_below_the_gap": 0.131, "electronic_polarisability_Å3_per_formula_unit": 8.33, "electronic_permittivity_tensor": [[4.56, 0, 0], [0, 4.56, 0], [0, 0, 4.56]], "born_charges_e": [{"site": "Mg", "mean": 2.14}, {"site": "Fe", "mean": -2.65}, {"site": "H", "mean": -0.27, "tensor": [[-0.72, 0, 0], [0, -0.05, 0], [0, 0, -0.05]]}]}, "ground_state": {"method": "r²SCAN", "program": "dft", "energy_above_hull_meV_per_atom": 0, "magnetic_order": "none"}, "run_times": {"this_property": ["HSE06 single point (9 atoms, 4×4×4 k-mesh): 4 s on 16 vCPUs (AMD EPYC).", "HSE06 DFPT permittivity and Born charges with their ground state (9 atoms, 4×4×4 k-mesh, further k-points of its own for the field's response): 16 s on 16 vCPUs (AMD EPYC).", "Together these used 5.3 vCPU-minutes."]}}